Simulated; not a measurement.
{"formula": "ScAg8In2", "space_group": "C2/m", "property": "electric field gradients and quadrupole couplings", "method": {"name": "r²SCAN", "program": "dft", "known_error": "In our tests on 74 crystals, 83 quadrupole couplings of various elements lay typically 10% from the measured ones, and within 25% four times in five, though small ones can be far off."}, "notes": ["The gradients are for atoms at rest. Vzz is the tensor's principal value of largest size. A coupling is the size of eQVzz/h, for the isotope's tabulated quadrupole moment Q (Stone, IAEA, INDC(NDS)-0833, 2021). A site's number counts its element's sites in the structure's order.", "Spin–orbit coupling is left out, which can move the gradients at and beside In. In our tests it moved some heavy elements' by next to nothing, and Bi's in Bi₂Se₃ by over half."], "caution": "Some of these results are doubtful; see the notes after them.", "structure": {"cell": {"a": 15.004, "b": 4.202, "c": 6.69, "beta": 106.09}, "sites": [["Sc", "2a", 0, 0, 0], ["Ag", "4i", 0.0897, 0, 0.4592], ["Ag", "4i", 0.1794, 0, 0.9111], ["Ag", "4i", 0.3658, 0, 0.8138], ["Ag", "4i", 0.4559, 0, 0.2705], ["In", "4i", 0.2732, 0, 0.3484]], "relaxed_in": "r²SCAN", "starting_structure": "a calculated one from the Alexandria database"}, "values": {"sites": {"Sc": {"Vzz_1e21_V_per_m2": -1.53, "asymmetry": 0.39, "isotope": "45Sc", "quadrupole_coupling_size_MHz": 8.15, "highest_NQR_line_MHz": 1.72}, "Ag1": {"Vzz_1e21_V_per_m2": -1.21, "asymmetry": 0.49}, "Ag2": {"Vzz_1e21_V_per_m2": 3.51, "asymmetry": 0.34}, "Ag3": {"Vzz_1e21_V_per_m2": -3.12, "asymmetry": 0.17}, "Ag4": {"Vzz_1e21_V_per_m2": -1.43, "asymmetry": 0.21}, "In": {"Vzz_1e21_V_per_m2": 2.34, "asymmetry": 0.94, "Vzz_axis": "at 60° to its shortest bond (to Ag)", "isotope": "115In", "quadrupole_coupling_size_MHz": 43.8, "highest_NQR_line_MHz": 6.75}}}, "ground_state": {"method": "r²SCAN", "program": "dft", "energy_above_hull_meV_per_atom": 64, "magnetic_order": "none"}, "notes_on_the_results": {"notes": ["At In, a coarser mesh of k-points changes the gradient by 9%.", "By Löwdin's projections, In's p orbital along the axis of Vzz holds 0.84 electrons, and the two across it 0.90 each on average. These counts move charge from anions to cations, so they compare only between sites with like neighbours, and to about 0.03 electron. In our tests an imbalance of under 0.2 electron followed the gradient poorly.", "At Sc, Ag1, Ag2, Ag3 and Ag4, a coarser mesh of k-points may change the gradient by up to a quarter, or by 0.04 × 10²¹ V/m² where it is small.", "Where the asymmetry is near 1, Vzz's sign and axis say little."]}, "run_times": {"this_property": ["r²SCAN single point with electric field gradients, 2 runs (11 atoms): 14 s (450 k-points) and 32 s (1,024 k-points) on 16 vCPUs.", "r²SCAN single point (11 atoms, 432 k-points): 22 s on 16 vCPUs (Intel Xeon).", "Together these used 18 vCPU-minutes."]}}